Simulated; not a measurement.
{"formula": "K3Cr(CO3)(PO4)", "space_group": "P2_1/m", "property": "refractive index and optical absorption", "method": {"name": "r²SCAN+U by independent particles, moved to HSE06's gap, without excitons, local fields, phonons or spin–orbit coupling", "program": "dft", "known_error": "We have no test on magnets, and in our tests on 54 other crystals with direct gaps over 1.2 eV, it missed the refractive index measured below the gap by 3% on average."}, "notes": ["In a magnet one shift for all transitions is crude, and those within an ion's own shell, which colour many such crystals, are missing.", "The onsets share the error of HSE06's gap. In our tests on 44 magnetic insulators of 3d metals, HSE06 missed the measured gap, mostly an edge of absorption, by 0.7 eV on average, and was usually too wide.", "Coordinates of k are in the reciprocal axes of the conventional cell.", "The remaining notes are on the crystal's structure and ground state.", "In our tests on oxides, the gap in r²SCAN with a U missed measured ones by 0.5 eV on average, and was about as often too wide as too narrow.", "r²SCAN+U can choose the wrong magnetic order, or give one to a crystal that really has none."], "caution": "The crystal's structure or ground state is in some doubt; see the notes after the results.", "structure": {"cell": {"a": 5.647, "b": 6.63, "c": 9.85, "beta": 91.88}, "sites": [["K", "2e", 0.2412, 0.25, 0.0772], ["K", "4f", 0.2419, 0.5106, 0.7257], ["Cr", "2e", 0.7506, 0.25, 0.6457], ["C", "2e", 0.7283, 0.25, 0.9225], ["P", "2e", 0.2952, 0.25, 0.4213], ["O", "2e", 0.1292, 0.25, 0.5399], ["O", "2e", 0.5194, 0.25, 0.8676], ["O", "2e", 0.5601, 0.25, 0.4689], ["O", "2e", 0.7617, 0.25, 0.0518], ["O", "2e", 0.9098, 0.25, 0.8433], ["O", "4f", 0.2534, 0.0625, 0.3285]], "relaxed_in": "r²SCAN+U (U = 1 eV on Cr)", "starting_structure": "a calculated one from the Materials Project"}, "values": {"refractive_index_at_long_wavelengths": 1.58, "electronic_permittivity": 2.51, "refractive_index_at_589_nm": 1.6, "refractive_index_at_589_nm_by_polarisation": {"along b": 1.56, "at 13° from a": 1.61, "at 15° from c": 1.62}, "birefringence_at_long_wavelengths": 0.059, "birefringence_at_589_nm": 0.061, "abbe_number": 67, "onset_of_direct_absorption_at_1_per_μm_eV": 5.53, "onset_above_band_gap_eV": 1.52, "onset_of_direct_absorption_at_10_per_μm_eV": 7.02, "direct_absorption_at_589_nm_per_μm": 0, "efficiency_of_an_ideal_solar_cell_0.5_μm_thick_by_direct_absorption_percent": 0.0}, "ground_state": {"method": "r²SCAN+U", "program": "dft", "energy_above_hull_meV_per_atom": 66, "magnetic_order": "ferromagnetic", "kind_of_order_is_decided_in_this_method": false}, "notes_on_the_results": {"notes": ["Every transition is moved up by 1.88 eV, which makes the least direct gap 4.10 eV, as in HSE06. The band gap in HSE06 is 4.01 eV, and without phonons nothing is absorbed between the two.", "The transition across r²SCAN+U's least direct gap, at the zone-boundary point k = (0.5, 0, −0.5), is forbidden or nearly so: its Kane energy 2|p|²/m is under 0.01 eV. No transition at that point up to 3.0 eV higher has a mean Kane energy of 1 eV.", "Direct absorption that is under 1 per μm, but can still matter in a thick piece, begins at the least direct gap of 4.10 eV.", "Some polarisation reaches 1 per μm at 4.18 eV, and each has done so by 5.93 eV. But they don't all reach it at once until 6.79 eV.", "Up to 11 eV, the mean ε₂, smoothed by 0.1 eV, has peaks of 0.49 at 7.2 eV and 3.6 at 9.6 eV.", "The remaining notes are on the crystal's structure and ground state.", "The magnetic order is undecided, since the lowest states are too close to rank with confidence.", "The gap depends on the order: in r²SCAN+U and on the same k-points, another state, with opposed spins and no net moment, has a gap that is 0.34 eV wider."]}, "run_times": {"this_property": ["HSE06 single point with band energies (26 atoms, 24 k-points, bands at 5 k-points, spin-polarised): 1.9 min on 16 vCPUs (Intel Xeon).", "r²SCAN+U single point with independent-particle optics (26 atoms, 120 k-points, 60-point k-mesh for the optics, 185 bands, k·p interpolation between the k-points, spin-polarised): 2.0 min on 16 vCPUs (Intel Xeon).", "r²SCAN+U single point with independent-particle optics (26 atoms, 120 k-points, 1 k-point for the optics, 48 empty bands, spin-polarised): 72 s on 16 vCPUs (Intel Xeon).", "Together these used 81 vCPU-minutes."]}}